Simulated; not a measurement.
{"formula": "BaAg2Ga", "space_group": "R-3m", "property": "optical response and colour of a metal", "method": {"name": "r²SCAN", "program": "dft", "known_error": "In our tests on 21 metals, its reflectance near 633 nm missed the measured one by 4 percentage points in the median, but by 19 to 28 in copper, TiN and AuAl₂, and in an earlier test by 38 in VN."}, "notes": ["The spectrum is that of independent particles, without local fields or spin–orbit coupling. The free electrons' damping isn't calculated, but taken as 0.1 eV. The transitions between bands are smeared by 0.1 eV, and their lifetimes, which would smooth peaks and dips, are left out.", "A reflectance is a flat surface's at normal incidence, and the colour is that of its mirror reflection in daylight. They and ε are means over polarisations. The film is free-standing and has that mean ε, and the sunlight is AM1.5G. The sphere is far smaller than the wavelength, and a value for a range is a mean over photon energy. The dip is the lowest clear local minimum from 390 to 750 nm, and its place is only rough.", "r²SCAN puts the filled d bands of Ag too high, so any transitions from them begin too low, in a true metal by some tenths of an eV.", "The lowest plasmon is taken as the first energy at which ε₁ rises through zero with an ε₂ under 2, or under 5 if that zero is sharp. The strongest peak of energy loss can lie far higher."], "values": {"unscreened_plasma_energy_of_free_electrons_eV": 5.07, "least_unscreened_plasma_energy_over_polarisations_eV": 1.9, "polarisation_of_plasmon_and_onset": "across c", "lowest_plasmon_eV": 2.88, "interband_onset_eV": null, "width_of_clear_window_above_plasmon_eV": 0.0, "reflectance_percent": {"450 nm": 37, "550 nm": 64, "633 nm": 65, "650 nm": 65}, "permittivity_at_633_nm": {"ε1": -8.3, "ε2": 9.5}, "dip_in_reflectance": {"wavelength_nm": 420, "reflectance_percent": 25}, "interband_ε2": {"0.5 eV": 50, "0.75 eV": 28, "1 eV": 20, "1.25 eV": 15, "1.5 eV": 17, "2 eV": 8.7, "3 eV": 5.1, "5 eV": 3.8}, "plasmonic_quality_−ε1/ε2_at_633_nm": 0.88, "colour_CIELAB": {"L*": 83, "a*": -7, "b*": 24, "C*": 25}, "sunlight_absorbed_by_an_opaque_piece_percent": 36, "daylight_through_a_10_nm_film_percent": 51, "width_of_hyperbolic_range_eV": 0.0, "absorption_of_a_small_sphere_in_water_um2_per_um3": {"400 to 700 nm": 36, "700 to 1350 nm": 4.9}, "mean_interband_ε2_from_800_to_2500_nm": 24}, "structure": {"cell": {"a": 4.618, "c": 17.262}, "sites": [["Ba", "3a", 0, 0, 0], ["Ag", "6c", 0, 0, 0.1955], ["Ga", "3b", 0, 0, 0.5]], "relaxed_in": "r²SCAN", "starting_structure": "a calculated one from the Alexandria database"}, "ground_state": {"method": "r²SCAN", "program": "dft", "energy_above_hull_meV_per_atom": 67, "magnetic_order": "none"}, "notes_on_the_results": {"notes": ["The free electrons' plasma energy is 5.07 eV (6.1 across c and 1.9 along c). The plasmon is given for light polarised across c, where the crystal conducts best. With the transitions between bands, the lowest plasmon lies at 2.88 eV, where that polarisation's ε₁ rises through zero and ε₂, with the free electrons' part, is 3.3. With such a loss a zero counts only if its width is under a fifth of its energy, and this one's width is 0.48 eV. By axis, the lowest plasmons are: 2.88 eV across c and 7.10 eV (a zero at 0.36 eV is too damped) along c.", "Up to 8 eV, the mean ε₂ of the transitions between bands has local peaks of 50 at 0.5 eV, 8.7 at 3.5 eV and 4.2 at 5.6 eV. For light polarised across c, the ε₂ of the transitions between bands is already over 1 at 0.3 eV, the lowest energy that is looked at, so no onset is given. It is over 1 at the plasmon, so no clear window, in which it would stay under 1, opens there.", "At 633 nm, by axis, ε is −11 + 8.8i across c and −2.4 + 11i along c. Depending on the polarisation, it reflects 72% across c and 49% along c, a contrast of 24 points by the unrounded values.", "Between 0.5 and 5 eV, a small sphere of it in water absorbs with its most prominent peak at 2.64 eV, where its cross-section for each volume is 76 μm² per μm³ and ε is −3.3 + 2.8i for the polarisation that absorbs most. The sphere's plasmon needs ε₁ near −3.5 and a small ε₂.", "From 4.69 eV to 6.09 eV, ε₁ is negative for one polarisation and positive for another, and that is the widest of several such stretches. But to count as hyperbolic it has to be larger in size than ε₂ in both, and no such range is 0.05 eV wide. Within that stretch it comes nearest at 5.24 eV, where ε is −0.81 + 3.9i across c and 1.3 + 3.8i along c."]}, "run_times": {"this_property": ["r²SCAN single point with independent-particle optics (4 atoms, 675 k-points, 66 bands, k·p interpolation between the k-points): 56 s on 4 vCPUs (Intel Xeon)."]}}